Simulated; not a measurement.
{"formula": "TiCo2", "space_group": "Fd-3m", "property": "phonon spectrum", "method": {"name": "harmonic phonons by finite displacements in r²SCAN", "program": "The DFT code for the forces and phonopy 4.13 for the interpolation, with our own scripts for the force constants and sums", "known_error": "In our tests on crystals that r²SCAN makes magnetic metals, the highest optical frequency at Γ, without any longitudinal shift, was typically 4% from the measured one and at worst 19% (12 crystals), but it gave a stable ferromagnet (hcp Co) a large imaginary mode in two programs."}, "notes": ["The force constants are from frozen waves at 6 distinct wavevectors, on a superlattice that is at least 13 Å across.", "The electrons are smeared by 0.15 eV, which weakens any anomaly that comes from the Fermi surface.", "The sums over the modes are given whether or not the crystal survives to each temperature, and leave out anharmonicity, thermal expansion, the electrons' part and the spins' part.", "The forces are those of its calculated ferrimagnetic order at 0 K.", "The k-points can move a metal's low modes far: in our tests a denser mesh raised one by half in one metal, and made a large imaginary one real in another.", "An instability that the Fermi surface causes between the calculated wavevectors could be missed, as could a weak one to a uniform strain.", "The Debye temperature is that of a Debye spectrum with the same mean frequency, and can lie far from the usual one, which rests on the sound waves.", "The dispersion's lines are in the reciprocal axes of the conventional cell, and run from Γ up to the wave that doubles the primitive cell. A point with * is interpolated, which is least sure for the lowest branches, and can make a real mode imaginary.", "The remaining notes are on the crystal's structure and ground state.", "r²SCAN puts the magnetic metals Cr, Fe and Co too low in energy beside many of their compounds, so one that has been made can seem unstable, most of all where that element is among its competing phases.", "r²SCAN can give a metal moments that are too large, or that the real one lacks, and can choose the wrong order."], "values": {"has_imaginary_modes": false, "highest_frequency_cm-1": 373, "optical_frequencies_at_gamma_cm-1": [115, 115, 115, 147, 147, 147, 181, 181, 181, 253, 253, 278, 278, 278, 372], "frequencies_at_zone_boundary_cm-1": {"X": [83, 83, 130, 130, 175, 175, 187, 187, 202, 202, 232, 232, 255, 255, 258, 258, 335, 335], "L": [97, 97, 106, 106, 107, 149, 201, 201, 208, 208, 221, 223, 225, 225, 280, 280, 296, 359]}, "dispersion_cm-1": {"(ζ, 0, 0)": {"ζ = 0": [0, 0, 0, 115, 115, 115, 147, 147, 147, 181, 181, 181, 253, 253, 278, 278, 278, 372], "ζ = 1/4*": [46, 46, 73, 116, 116, 118, 144, 144, 161, 186, 196, 196, 250, 255, 280, 280, 281, 372], "ζ = 1/2": [85, 85, 104, 104, 134, 135, 159, 159, 185, 192, 218, 218, 242, 258, 282, 282, 292, 369], "ζ = 3/4*": [89, 89, 116, 116, 167, 173, 173, 175, 191, 206, 227, 237, 237, 251, 274, 274, 311, 357], "ζ = 1": [83, 83, 130, 130, 175, 175, 187, 187, 202, 202, 232, 232, 255, 255, 258, 258, 335, 335]}, "(ζ, ζ, 0)": {"ζ = 0": [0, 0, 0, 115, 115, 115, 147, 147, 147, 181, 181, 181, 253, 253, 278, 278, 278, 372], "ζ = 1/4*": [46, 65, 105, 114, 124, 124, 138, 152, 159, 193, 200, 210, 248, 255, 279, 282, 287, 372], "ζ = 1/2": [72, 114, 129, 135, 142, 146, 157, 170, 199, 204, 212, 222, 243, 257, 275, 277, 305, 361], "ζ = 3/4*": [82, 112, 133, 150, 154, 168, 185, 186, 195, 199, 221, 238, 242, 256, 264, 266, 327, 344], "ζ = 1": [83, 83, 130, 130, 175, 175, 187, 187, 202, 202, 232, 232, 255, 255, 258, 258, 335, 335]}, "(ζ, ζ, ζ)": {"ζ = 0": [0, 0, 0, 115, 115, 115, 147, 147, 147, 181, 181, 181, 253, 253, 278, 278, 278, 372], "ζ = 1/8*": [33, 33, 70, 113, 120, 120, 145, 147, 147, 189, 189, 195, 253, 253, 279, 279, 282, 372], "ζ = 1/4*": [59, 59, 109, 126, 126, 127, 153, 156, 156, 201, 201, 218, 249, 249, 280, 280, 290, 370], "ζ = 3/8*": [81, 81, 107, 119, 119, 145, 180, 180, 191, 207, 207, 230, 239, 239, 281, 281, 295, 364], "ζ = 1/2": [97, 97, 106, 106, 107, 149, 201, 201, 208, 208, 221, 223, 225, 225, 280, 280, 296, 359]}}, "density_of_states": {"bin_width_cm-1": 20, "percent_of_modes": [0, 0, 1, 2, 6, 8, 9, 9, 6, 12, 8, 9, 9, 9, 4, 3, 1, 3, 2]}, "mean_frequency_cm-1": 201, "mean_frequency_by_element_cm-1": {"Ti": 174, "Co": 214}, "debye_temperature_of_the_mean_frequency_K": 385, "widest_gap_cm-1": 0, "zero_point_energy_meV_per_atom": 37.3, "vibrational_free_energy_meV_per_atom": {"50 K": 37, "100 K": 35, "200 K": 20, "298 K": -5, "600 K": -124, "1000 K": -340}, "vibrational_entropy_J_per_K_mol_atoms": {"50 K": 1.8, "100 K": 7.9, "200 K": 20.0, "298 K": 28.7, "600 K": 45.4, "1000 K": 57.9}, "isochoric_heat_capacity_J_per_K_mol_atoms": {"50 K": 4.7, "100 K": 13.4, "200 K": 20.8, "298 K": 22.9, "600 K": 24.4, "1000 K": 24.7}, "isochoric_specific_heat_at_298_K_J_per_g_K": 0.414, "mean_on_site_force_constant_N_per_m": {"Ti": 95, "Co": 180}, "rms_displacement_along_one_axis_at_298_K_Å": {"Ti": 0.089, "Co": 0.071}, "rms_displacement_along_one_axis_at_0_K_Å": {"Ti": 0.048, "Co": 0.04}}, "structure": {"origin_choice": 2, "cell": {"a": 6.688}, "sites": [["Ti", "8a", 0.125, 0.125, 0.125], ["Co", "16d", 0.5, 0.5, 0.5]], "relaxed_in": "r²SCAN", "starting_structure": "a measured one from the Crystallography Open Database"}, "ground_state": {"method": "r²SCAN", "program": "dft", "energy_above_hull_meV_per_atom": 48, "magnetic_order": "ferrimagnetic"}, "notes_on_the_results": {"notes": ["The zone's boundary is listed only where a wave doubles the cell. The softest mode there has 54% of its kinetic energy on Ti and 46% on Co, and moves the atoms mostly across the wavevector. Ti moves furthest.", "The spectrum has no gap wider than 6 cm⁻¹."]}, "run_times": {"this_property": ["r²SCAN single point (6 atoms, 12×12×12 k-mesh, spin-polarised): 18 s on 4 vCPUs (AMD EPYC).", "r²SCAN single point, 2 runs (6 atoms, 12×12×12 k-mesh, spin-polarised): 67 to 70 s each on 16 vCPUs (AMD EPYC).", "r²SCAN single point, 12 runs (spin-polarised): from 97 s (12 atoms, 864 k-points) to 12 min (24 atoms, 432 k-points) on 16 vCPUs, summing to 54 min.", "phonopy, phonon spectrum and thermal properties from given force constants (6 atoms): 3 s on 4 vCPUs (AMD EPYC).", "phonopy, phonon density of states from given force constants (6 atoms): 3 s on 4 vCPUs (AMD EPYC).", "phonopy, phonon dispersion from given force constants (6 atoms): 2 s on 4 vCPUs (AMD EPYC).", "Together these used 15 vCPU-hours."]}}